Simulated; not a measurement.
{"formula": "SiO2", "space_group": "C2/c", "property": "point defect", "of": {"defect": "interstitial Si"}, "method": {"name": "DD-RSH-CAM supercell at one k-point, with the atoms held where r²SCAN left them after a search in PBEsol, and corrected for its size", "program": "VASP 6.6.1, with our DFT code for the band gap and the permittivities, and pydefect 0.10.1 for the correction"}, "notes": ["Charges from +4 to −2 were calculated, in a supercell of 96 atoms whose images lie 11.3 Å apart. There, at one mean-value k-point, away from Γ, VASP relaxed 30 defect structures with PBEsol, and then, with r²SCAN, the best at each charge that the defect held. A relaxation stops, often at its first step in the second functional, once it is predicted to gain under 4 meV more in the first or 8 meV in the second, and that gain is counted. One that runs out of steps may have up to 50 meV left. The size correction (after Kumagai and Oba) uses a static permittivity of 5.0 to 5.2 by axis.", "Each charge's spin was chosen at a k-point that splits degenerate levels, and in PBEsol unless another came close there, so a higher one may be the true one. Only its likeliest places were calculated, so a lower one may have been missed. Only the nearest neighbours are listed, so longer bonds may be left out.", "The remaining notes are on the crystal's structure and ground state.", "The measured crystal that matches it was made under high pressure, and may be only metastable at normal pressure.", "A real form can lie above another if it is made at high pressure or temperature. DFT can also misrank two forms, as r²SCAN puts rutile above anatase, and hcp Co above bcc.", "The gap in r²SCAN is typically 20 to 30% too narrow, by our tests."], "caution": "Some of these results are doubtful; see the notes after them.", "structure": {"cell": {"a": 7.148, "b": 12.396, "c": 7.134, "beta": 119.56}, "sites": [["Si", "8f", 0.1822, 0.1415, 0.0725], ["Si", "8f", 0.216, 0.4081, 0.4588], ["O", "4c", 0.25, 0.25, 0], ["O", "4e", 0, 0.3659, 0.25], ["O", "8f", 0.0759, 0.1261, 0.5606], ["O", "8f", 0.209, 0.4617, 0.977], ["O", "8f", 0.2343, 0.3536, 0.6721]], "relaxed_in": "r²SCAN", "starting_structure": "a measured one from the Crystallography Open Database"}, "values": {"host_band_gap_eV": 10.51, "stable_charges": [4, 3, 2, 1, 0, -1, -2], "transition_levels": [{"charges": "+4/+3", "above_valence_band_eV": 3.56, "below_conduction_band_eV": 6.95}, {"charges": "+3/+2", "above_valence_band_eV": 3.69, "below_conduction_band_eV": 6.82}, {"charges": "+2/+1", "above_valence_band_eV": 5.28, "below_conduction_band_eV": 5.23}, {"charges": "+1/0", "above_valence_band_eV": 6.17, "below_conduction_band_eV": 4.34}, {"charges": "0/-1", "above_valence_band_eV": 8.2, "below_conduction_band_eV": 2.32}, {"charges": "-1/-2", "above_valence_band_eV": 8.9, "below_conduction_band_eV": 1.61}]}, "ground_state": {"method": "r²SCAN", "program": "our DFT code", "energy_above_hull_meV_per_atom": 14, "magnetic_order": "none"}, "notes_on_the_results": {"notes": ["VASP then ran DD-RSH-CAM on seven of the defect's structures and on the perfect cell, with the atoms held. Those are the states that were stable in r²SCAN or might become so, and the hybrid hasn't tested any other charge. The valence-band top is the perfect cell's highest level, moved by r²SCAN's step from its k-point to the true top, and the gap of 10.5 eV is DD-RSH-CAM's by our DFT code. DD-RSH-CAM's share of exact exchange falls from 100% at short range to 39% at long range, which is the inverse of the crystal's electronic permittivity, and is half way between at 0.3 Å.", "As the Fermi level rises through the gap, the defect's charge goes from +4 to +3, then +2, then +1, then 0, then −1, then −2. (+4/+3) lies 3.56 eV above the valence-band top and 6.95 eV below the conduction-band bottom. (+3/+2) lies 3.69 eV above the valence-band top and 6.82 eV below the conduction-band bottom. (+2/+1) lies 5.28 eV above the valence-band top and 5.23 eV below the conduction-band bottom. (+1/0) lies 6.17 eV above the valence-band top and 4.34 eV below the conduction-band bottom. (0/−1) lies 8.20 eV above the valence-band top and 2.32 eV below the conduction-band bottom. (−1/−2) lies 8.90 eV above the valence-band top and 1.61 eV below the conduction-band bottom.", "Counting from the valence-band top, the study from r²SCAN's energies, in HSE06's gap of 7.7 eV, has (+4/+3) at 1.73 eV; (+3/+2) at 1.93 eV; (+2/+1) at 3.42 eV; (+1/0) at 4.19 eV; (0/−1) at 6.15 eV; (−1/−2) at 6.80 eV. That puts (+4/+3) 5.98 eV, (+3/+2) 5.77 eV, (+2/+1) 4.29 eV, (+1/0) 3.52 eV, (0/−1) 1.56 eV and (−1/−2) 0.91 eV below HSE06's conduction-band bottom.", "At a charge of +2, it has 3 O at 1.83 to 1.93 Å. At a charge of +1, with one unpaired electron and 49% of the atoms' spin on one Si, it has 2 O at 1.60 to 1.87 Å, and 2 O atoms have moved 0.8 to 1.0 Å off their sites. At a charge of +3, with one unpaired electron and 52% of the atoms' spin on one Si, it has 5 O at 1.77 to 2.16 Å. At a charge of 0, it has 2 O at 1.64 to 1.91 Å, and 2 O atoms have moved 0.9 to 1.0 Å off their sites. At a charge of +4, it has 5 O at 1.69 to 1.83 Å, and 2 O atoms have moved 0.7 to 0.8 Å towards it.", "At a charge of +1, DD-RSH-CAM leaves a force of 1.0 eV/Å, net of any in the perfect cell, on an atom, so that state might gain up to some tenths of an eV by relaxing.", "The charge +3 is stable by only 0.06 eV, which is within this method's error, so it may not be stable at all. In our tests on nine oxides of Zn, Cd or main-group metals, DD-RSH-CAM's gap was always wider than the measured one, by 0.7 eV on average. So this gap may be too wide, and levels may lie nearer one edge or both than is given.", "The remaining notes are on the crystal's structure and ground state.", "The crystal lies 14 meV per atom above another structure of this formula, a measured one (COD 9005017) in space group P3_221."], "on_the_method": {"known_error": "This sort of defect wasn't checked systematically, but donors' levels deeper than 0.1 eV were 0.4 eV from measured ones on average, and anion vacancies' 0.2 eV."}}, "run_times": {"this_property": ["Our DFT code, r²SCAN DFPT permittivity and Born charges with their ground state (24 atoms, 40 k-points, further k-points of its own for the field's response): 45 s on 4 vCPUs (Intel Xeon Platinum 8259CL).", "Our DFT code, RPA@r²SCAN dielectric matrix at one q-point with its ground state (24 atoms, 3 k-points, 1,147 empty bands, 150 eV screening cutoff): 15 s on 16 vCPUs (AMD EPYC).", "Our DFT code, DD-RSH-CAM single point (24 atoms, 3×3×3 k-mesh): 59 s on 16 vCPUs (AMD EPYC).", "Our DFT code, DD-RSH-CAM's screened stand-in single point with band energies (24 atoms, 3×3×3 k-mesh, bands at 1 k-point): 90 s on 16 vCPUs (Intel Xeon).", "Our DFT code, r²SCAN single point (24 atoms, 40 k-points): 9 s on 4 vCPUs (Intel Xeon Platinum 8488C).", "Our DFT code, HSE06 single point with band energies (24 atoms, 3×3×3 k-mesh, bands at 1 k-point): 50 s on 16 vCPUs (Intel Xeon).", "Our DFT code, r²SCAN single point with band energies (24 atoms, 4×4×4 k-mesh, bands at 4 k-points): 15 s on 4 vCPUs (Intel Xeon 6975P-C).", "Our DFT code, r²SCAN DFPT Γ-point phonons, permittivity and Born charges with their ground state (24 atoms, 40 k-points, further k-points of its own for the field's response): 2.4 min on 4 vCPUs (Intel Xeon 6975P-C).", "pydefect, finite-size charge corrections, 36 runs: 2 to 5 s each on 4 vCPUs, summing to 83 s.", "Its runs, timed or not, include those on the perfect crystal, and the semilocal search for the defect's structures."]}}